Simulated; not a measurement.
{"formula": "TlMnAlF6", "space_group": "Imma", "property": "altermagnetism and spin splitting", "method": {"name": "r²SCAN+U (U = 1.7 eV on Mn)", "program": "dft", "known_error": "Its classing of a given order agreed with a second analysis for all 137 antiferromagnets in our tests, and r²SCAN overstated the largest splitting by 40% in the one metal that we set against photoemission (Yang et al., arXiv:2405.12575)."}, "notes": ["These values belong to the calculated collinear order, which may well not be the real one, and another order would have others.", "The remaining notes are on the crystal's structure and ground state.", "In our tests on five chlorides and bromides, the gap in r²SCAN with a U was up to 1.5 eV too narrow. We have tested no fluoride, whose gap may be several eV too narrow.", "With spin–orbit coupling a gap in r²SCAN+U is usually too narrow, so it needn't be nearer the real one than the gap without.", "r²SCAN+U can choose the wrong magnetic order, or give one to a crystal that really has none."], "caution": "Some of these results are doubtful; see the notes after them.", "values": {"is_altermagnet": true, "largest_spin_moment_within_a_sphere_μB": 4.24, "wave_type": "d", "mean_splitting_in_the_top_1_eV_of_filled_states_eV": 0.004, "mean_splitting_in_the_bottom_1_eV_of_empty_states_eV": 0.015, "largest_splitting_in_those_filled_states_eV": 0.031, "is_clearly_below_other_sorts_of_order": false, "best_other_order_less_best_altermagnet_meV_per_magnetic_atom": 0.0}, "structure": {"cell": {"a": 7.143, "b": 7.284, "c": 10.087}, "sites": [["Tl", "4e", 0, 0.25, 0.6283], ["Mn", "4a", 0, 0, 0], ["Al", "4c", 0.25, 0.25, 0.25], ["F", "4e", 0, 0.25, 0.2773], ["F", "4e", 0, 0.25, 0.8984], ["F", "16j", 0.2264, 0.0754, 0.1258]], "relaxed_in": "r²SCAN+U (U = 1.7 eV on Mn)", "starting_structure": "a guess, made by putting other elements into another crystal's structure, and relaxing or resizing it with learned potentials"}, "ground_state": {"method": "r²SCAN+U", "program": "dft", "energy_above_hull_meV_per_atom": 0, "magnetic_order": "antiferromagnetic"}, "notes_on_the_results": {"notes": ["In the calculated order, spins are opposed in all of the Mn–Mn pairs at 3.64 Å. The real crystal's pattern can be another.", "It is an altermagnet, of d-wave type. No translation or inversion takes one spin's atoms to the other's, but a twofold rotation does. So the two spins' bands are split, with a sign that changes across two surfaces through Γ. Of the orders that were searched, the best that isn't an altermagnet lies within 0.5 meV per Mn of it, which is too close to rank. That compares the best order of each sort on the structure and k-points of the search's rougher runs, and so leaves out what each gains by relaxing. An order that alternates from cell to cell is no altermagnet. For each of the 4 distinct ways to double the cell, the one that is most like this order was also run, with no atom moved from this order's own relaxed structure. The lowest of those, which alternates across the (101) planes, lies within 0.5 meV per Mn of it, which is too close to rank. The energy that is given for the best other order counts the lowest of the doubled cells too.", "The splittings leave out spin–orbit coupling, and are between each band and the same band of the other spin at its k-point. A mean splitting is over a mesh of 251 k-points that is skewed to keep off the planes where symmetry allows no splitting. The largest splitting found in the top 1 eV of the filled states is 0.031 eV, between −0.33 and −0.30 eV from the valence top, at the zone-boundary point k = (0, 0.5, 0.5). Bands are paired in order of energy, which understates a splitting where they cross. Here k is in the reciprocal axes of the conventional cell."]}, "run_times": {"this_property": ["r²SCAN+U single point with band energies (18 atoms, 144 k-points, bands at 125 k-points, spin-polarised): 27 s on 16 vCPUs (Intel Xeon).", "r²SCAN+U single point, 5 runs (spin-polarised): from 8 s (18 atoms, 4×4×4 k-mesh) to 29 s (36 atoms, 32 k-points) on 16 vCPUs (Intel Xeon), summing to 91 s.", "Together these used 31 vCPU-minutes."]}}